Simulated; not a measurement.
{"formula": "CaYCuTeSe2", "space_group": "Cmcm", "property": "point defect", "of": {"defect": "Cu vacancy"}, "method": {"name": "r²SCAN+rVV10 supercell at one k-point, searched from several starting structures in PBEsol, corrected for its size, and set against HSE06's band edges", "program": "VASP 6.6.1, with our DFT code for the band edges and the permittivity, and pydefect 0.10.1 for the correction"}, "notes": ["Charges from +1 to −1 were calculated, in a supercell of 60 atoms whose images lie 11.1 Å apart. There, at one mean-value k-point, away from Γ, VASP relaxed six defect structures with PBEsol, and then, with r²SCAN+rVV10, the best at each charge that the defect held. A relaxation stops, often at its first step in the second functional, once it is predicted to gain under 4 meV more in the first or 8 meV in the second, and that gain is counted. One that runs out of steps may have up to 50 meV left. The size correction (after Kumagai and Oba) uses a static permittivity of 13.1 to 17.3 by axis.", "The remaining notes are on the crystal's structure and ground state.", "r²SCAN+rVV10 puts Cu's and Ag's filled d levels too high, so such a compound's gap is typically 0.6 to 1.1 eV too narrow, and can close."], "caution": "Some of these results are doubtful; see the notes after them.", "structure": {"cell": {"a": 4.034, "b": 13.549, "c": 11.07}, "sites": [["Ca", "4c", 0, 0.2187, 0.25], ["Y", "4a", 0, 0, 0], ["Cu", "4c", 0, 0.5242, 0.25], ["Te", "4c", 0, 0.9013, 0.25], ["Se", "8f", 0, 0.3648, 0.5766]], "relaxed_in": "r²SCAN+rVV10", "starting_structure": "a calculated one from the Open Quantum Materials Database"}, "values": {"host_band_gap_eV": 1.47, "stable_charges": [0, -1], "transition_levels": [{"charges": "0/-1", "above_valence_band_eV": 0.03, "below_conduction_band_eV": 1.44, "kind": "shallow acceptor"}], "formation_energy_with_fermi_level_at_valence_band_top_eV": {"0": 0.91, "-1": 0.94}, "formation_energy_with_fermi_level_in_mid_gap_eV": 0.21, "growth_for_these_energies": {"favours_the_defect": "most", "chemical_potentials_from_elements_at_0_K_eV": {"Cu": 0.0}, "in_equilibrium_with": ["the phases into which the crystal would decompose, in its place", "elemental Cu"]}}, "ground_state": {"method": "r²SCAN+rVV10", "program": "our DFT code", "energy_above_hull_meV_per_atom": 41, "magnetic_order": "none"}, "notes_on_the_results": {"notes": ["Aligned by the mean electrostatic potential, HSE06's valence-band top lies 0.36 eV below r²SCAN+rVV10's, and its conduction-band bottom 0.11 eV above r²SCAN+rVV10's, whose gap is 1.00 eV with the supercell's settings. These values leave out spin–orbit coupling, which narrows the ground state's gap by 0.07 eV. Unless it is said below, a deep level stays put while those edges move, so its depth changes by that edge's shift.", "The level (0/−1) is shallow: no deeper state of its hole was found by a search that began in PBEsol, and a hydrogen-like model with a calculated band mass of 0.56 free-electron masses binds it by roughly 0.032 eV.", "At a charge of −1, its 2 nearest Se (at first 2.44 Å away) move about 0.05 Å outwards, and its 2 nearest Te (at first 2.62 Å away) move by under 0.05 Å on average.", "These energies put the crystal 41 meV per atom above its competing phases of other formulas, so it is taken as level with them, which narrows the chemical potentials' range or fixes them.", "With the Fermi level less than 0.53 eV below the conduction-band bottom its energy is below zero, so it would form until it had pushed the Fermi level back."], "on_the_method": {"known_error": "This sort of defect wasn't checked systematically, but donors' levels deeper than 0.1 eV were 0.4 eV from measured ones on average, and anion vacancies' 0.6 eV; formation energies were 0.5 eV off for Schottky and Frenkel pairs, nearly all in halides, and a like calculation of neutral oxygen vacancies was 0.8 eV off."}}, "run_times": {"this_property": ["Our DFT code, r²SCAN single point, 2 runs (12 atoms): 12 s (40 k-points) and 36 s (144 k-points) on 4 vCPUs (AMD EPYC).", "Our DFT code, r²SCAN single point with band energies, 2 runs (12 atoms, 40 k-points): 16 s (bands at 4 k-points) and 27 s (bands at 52 k-points) on 4 vCPUs (AMD EPYC).", "Our DFT code, HSE06 single point with band energies (12 atoms, 81 k-points, bands at 1 k-point): 2.6 min on 16 vCPUs (AMD EPYC).", "Our DFT code, r²SCAN single point with band energies (12 atoms, 96 k-points, bands at 4 k-points): 21 s on 4 vCPUs (Intel Xeon).", "Our DFT code, r²SCAN DFPT Γ-point phonons, permittivity and Born charges with their ground state (12 atoms, 96 k-points, further k-points of its own for the field's response): 2.7 min on 16 vCPUs (Intel Xeon).", "pydefect, finite-size charge corrections, 5 runs: 2 to 3 s each on 4 vCPUs (AMD EPYC), summing to 11 s.", "Its runs, timed or not, include those on the perfect crystal, and any on an element, but not those behind its hull of competing phases."]}}